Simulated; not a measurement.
{"material": "amorphous Nb₆₂Ti₂₃Zr₁₅ oxide", "family": "optical oxide films and glasses", "design": {"base": "Nb", "second": "Zr", "second_percent": 15, "third": "Ti", "third_percent": 23, "fourth": null, "fourth_percent": 0}, "nominal_atomic_percent": {"Nb": 18.73, "O": 69.79, "Ti": 6.95, "Zr": 4.53}, "method": "One cell of this glass, which learned potentials quenched from the melt and DFT then relaxed. One cell's values scatter about the glass's. Springs kept the hot anions from pairing. So fast a quench leaves more disorder than a real glass has, and the composition may really crystallise or unmix. VASP then calculated the cells in r²SCAN+rVV10 at one k-point, without spin. A learned potential proposes how the ions follow a strain or a field, and directions in which it slides are pinned. That can leave one cell's modulus a fifth too high. The moduli are Voigt's averages, an upper bound. Neighbours are counted within 1.32 times the cation's usual distance to its three nearest anions, and their means are over the cations. The mean bond length averages each kind of bond's median. The formation energy is from the elements' crystals and molecules, with no correction. The electrons' responses are plain r²SCAN's. The spectrum is of independent electrons on a finer mesh, with the empty bands raised by HSE06's shift. Tauc's line is fitted where α is 30,000 to 200,000 per cm, and no gap is given where it ends well below the cells' lowest transitions. The index is at 633 nm, from ε∞ in a finite field, with that spectrum's dispersion.", "check_against_measurements": {"summary": "Against measurements on dense films and bulk glasses of oxides and oxynitrides, this method's mean error, and its root-mean-square error in a change, were: density 1% low and 5% (45 cases); Young's modulus 18% low and 21% (29 cases); index 1% high and 3% (34 cases); dielectric constant κ 3% low and 37% (76 cases); Tauc gap 13% low and 23% (31 cases, and 1 with no value). Over amorphous materials of all sorts, they were 1% high and 2% for 50 bond lengths, and 1% high and 13% for 53 coordination numbers. No formation energy or thermal conductivity was compared.", "properties": {"density": {"bar": "met", "least_change_taken_as_resolved": "12%"}, "Young's modulus": {"bar": "missed, with an error in a change of 21% (23% among films), against a bar of 11% and 64% for predicting no change", "least_change_taken_as_resolved": "26%"}, "refractive index": {"bar": "missed, with an error in a change of 4.1% among films, against a bar of 3.5% and 19% for predicting no change", "least_change_taken_as_resolved": "7%"}, "dielectric constant κ": {"bar": "missed, with an error in a change of 37% (45% among films), against a bar of 15% and 90% for predicting no change", "least_change_taken_as_resolved": "57%"}, "Tauc gap": {"bar": "missed, with an error in a change of 23%, against a bar of 9% and 39% for predicting no change", "least_change_taken_as_resolved": "26%"}, "mean bond length": {"bar": "missed, with an error in a change of 2.7% among films, against a bar of 2% and 22% for predicting no change", "least_change_taken_as_resolved": "4%"}, "mean coordination number": {"bar": "missed, with an error in a change of 13% (15% among films), against a bar of 10% and 69% for predicting no change", "least_change_taken_as_resolved": "17%"}}}, "atoms_in_the_cell": {"Nb": 18, "O": 69, "Ti": 7, "Zr": 5}, "density_g_per_cm3": 4.248, "youngs_modulus_gpa": 82.83, "mean_coordination": 5.633, "mean_bond_length_angstrom": 1.98, "formation_energy_ev_per_atom": -3.06, "bulk_modulus_gpa": 75.247, "shear_modulus_gpa": 31.458, "failures": [], "structure_from_the_learned_potential": {"cubic_cell_side_angstrom": 11.166, "positions_angstrom": {"Nb": [[5.311, 5.908, 8.653], [11.153, 9.397, 3.979], [8.234, 5.797, 7.205], [0.321, 5.251, 0.552], [6.437, 5.163, 4.357], [3.2, 0.269, 4.623], [7.229, 8.926, 6.982], [2.587, 3.634, 6.847], [1.747, 8.029, 10.351], [8.277, 3.855, 1.228], [5.365, 5.031, 1.276], [2.799, 5.046, 3.291], [6.986, 7.4, 0.2], [6.699, 10.056, 2.023], [5.792, 2.203, 6.36], [8.546, 2.414, 8.839], [7.118, 10.841, 10.166], [8.566, 0.545, 4.892]], "O": [[3.393, 6.975, 3.793], [8.68, 0.42, 9.313], [10.238, 9.765, 0.971], [10.825, 0.931, 10.909], [1.292, 11.045, 4.903], [5.806, 6.797, 4.696], [5.902, 1.068, 10.055], [7.185, 5.459, 0.275], [7.075, 1.838, 7.695], [10.358, 2.133, 8.625], [10.028, 6.151, 7.77], [5.473, 0.389, 1.508], [0.691, 3.091, 6.541], [4.855, 4.667, 3.209], [5.485, 6.862, 1.511], [8.091, 5.294, 5.45], [5.638, 8.985, 6.125], [0.903, 0.304, 7.691], [9.745, 5.017, 1.413], [5.198, 9.236, 2.629], [9.963, 9.385, 8.365], [6.339, 9.384, 11.161], [0.879, 7.617, 8.387], [2.882, 8.321, 0.654], [11.102, 8.759, 5.728], [1.375, 5.332, 7.233], [3.535, 5.024, 8.378], [9.976, 10.862, 3.555], [10.111, 1.242, 5.683], [10.692, 4.701, 10.121], [3.452, 4.884, 1.32], [8.103, 10.473, 6.174], [5.745, 3.929, 5.584], [4.298, 2.719, 7.37], [2.548, 7.861, 6.193], [1.273, 5.652, 2.463], [10.233, 8.043, 3.08], [5.764, 7.202, 9.924], [8.735, 7.58, 10.835], [4.948, 0.808, 5.448], [1.066, 9.716, 10.069], [3.191, 7.67, 9.189], [6.886, 9.717, 8.618], [7.439, 1.968, 5.029], [1.293, 3.578, 0.654], [4.484, 6.744, 7.05], [8.994, 3.953, 7.719], [2.947, 4.63, 5.299], [8.951, 2.347, 2.006], [0.152, 7.278, 0.417], [6.22, 3.143, 1.154], [6.698, 4.763, 8.194], [7.808, 8.414, 1.84], [8.725, 7.764, 6.483], [0.613, 1.274, 2.19], [1.504, 9.275, 2.928], [2.24, 3.243, 3.237], [7.326, 4.83, 2.692], [2.559, 1.81, 5.78], [3.462, 2.244, 0.34], [4.873, 4.743, 10.45], [7.458, 10.85, 3.479], [6.853, 7.08, 7.734], [3.192, 0.805, 2.901], [8.004, 0.011, 0.698], [1.855, 5.84, 10.539], [3.637, 9.583, 4.566], [8.29, 3.102, 10.54], [1.79, 3.325, 8.833]], "Ti": [[2.059, 2.145, 1.841], [4.217, 7.838, 5.492], [5.219, 1.753, 0.484], [0.736, 1.198, 6.182], [10.543, 8.061, 7.37], [2.504, 6.787, 7.661], [9.789, 8.143, 1.241]], "Zr": [[2.895, 4.118, 10.353], [11.078, 4.221, 8.197], [10.874, 11.063, 9.223], [10.02, 0.597, 1.44], [3.324, 8.539, 2.565]]}}, "structure_relaxed_by_dft": {"cubic_cell_side_angstrom": 11.172, "positions_angstrom": {"Nb": [[5.315, 5.905, 8.66], [0.014, 9.401, 4.012], [8.233, 5.777, 7.222], [0.325, 5.248, 0.557], [6.442, 5.181, 4.346], [3.202, 0.261, 4.609], [7.23, 8.901, 7.009], [2.58, 3.619, 6.846], [1.735, 8.021, 10.359], [8.275, 3.876, 1.203], [5.367, 5.07, 1.273], [2.799, 5.056, 3.304], [7.004, 7.429, 0.169], [6.733, 10.075, 2.009], [5.79, 2.219, 6.347], [8.525, 2.414, 8.833], [7.117, 10.857, 10.174], [8.57, 0.548, 4.905]], "O": [[3.402, 6.981, 3.776], [8.682, 0.429, 9.315], [10.271, 9.777, 1.005], [10.828, 0.933, 10.947], [1.292, 11.033, 4.918], [5.816, 6.826, 4.679], [5.94, 1.119, 10.039], [7.195, 5.499, 0.256], [7.058, 1.826, 7.694], [10.346, 2.129, 8.64], [10.01, 6.143, 7.838], [5.514, 0.413, 1.47], [0.688, 3.078, 6.556], [4.858, 4.696, 3.2], [5.493, 6.9, 1.504], [8.078, 5.289, 5.466], [5.598, 8.973, 6.219], [0.924, 0.307, 7.726], [9.741, 5.047, 1.394], [5.237, 9.274, 2.653], [9.96, 9.398, 8.37], [6.315, 9.411, 0.007], [0.871, 7.607, 8.405], [2.875, 8.328, 0.646], [11.115, 8.743, 5.756], [1.356, 5.327, 7.254], [3.529, 5.016, 8.381], [10.02, 10.872, 3.595], [10.098, 1.201, 5.763], [10.692, 4.668, 10.146], [3.453, 4.938, 1.317], [8.055, 10.427, 6.116], [5.726, 3.94, 5.557], [4.291, 2.72, 7.362], [2.547, 7.848, 6.2], [1.257, 5.612, 2.469], [10.229, 8.063, 3.096], [5.754, 7.226, 9.927], [8.742, 7.66, 10.8], [4.944, 0.846, 5.398], [1.048, 9.707, 10.068], [3.196, 7.634, 9.196], [6.937, 9.701, 8.649], [7.446, 1.976, 5.043], [1.309, 3.569, 0.657], [4.488, 6.697, 7.031], [8.995, 3.936, 7.702], [2.924, 4.635, 5.302], [8.933, 2.365, 1.992], [0.145, 7.277, 0.415], [6.221, 3.184, 1.136], [6.682, 4.729, 8.185], [7.822, 8.422, 1.826], [8.728, 7.739, 6.504], [0.596, 1.312, 2.241], [1.528, 9.247, 2.963], [2.338, 3.223, 3.197], [7.324, 4.861, 2.673], [2.548, 1.799, 5.782], [3.475, 2.246, 0.321], [4.879, 4.757, 10.446], [7.527, 10.949, 3.401], [6.843, 7.059, 7.756], [3.18, 0.741, 2.864], [8.048, 11.165, 0.667], [1.844, 5.832, 10.545], [3.658, 9.587, 4.584], [8.284, 3.132, 10.538], [1.798, 3.314, 8.837]], "Ti": [[2.065, 2.13, 1.82], [4.224, 7.832, 5.507], [5.24, 1.784, 0.462], [0.731, 1.176, 6.207], [10.538, 8.054, 7.395], [2.506, 6.77, 7.67], [9.804, 8.159, 1.263]], "Zr": [[2.9, 4.108, 10.355], [11.075, 4.212, 8.217], [10.872, 11.078, 9.245], [10.022, 0.611, 1.482], [3.362, 8.557, 2.552]]}}, "run_times": ["melt and quench on the learned potential PET-MAD-S 1.6, 6 runs (96 to 103 atoms): 3,389 to 4,074 s each on 4 vCPUs (Intel Xeon).", "r²SCAN+rVV10 relaxation in VASP, 6 runs (96 to 103 atoms): 526 to 2,192 s each on 16 vCPUs (AMD EPYC, Intel Xeon).", "r²SCAN response to a field in VASP, 4 runs (99 to 103 atoms): 1,895 to 3,847 s each on 16 vCPUs (AMD EPYC, Intel Xeon).", "r²SCAN+rVV10 force constants in VASP, 4 runs (99 to 103 atoms): 684 to 1,448 s each on 16 vCPUs (AMD EPYC, Intel Xeon).", "r²SCAN+rVV10 elastic constants in VASP, 6 runs (96 to 103 atoms): 783 to 1,351 s each on 16 vCPUs (AMD EPYC, Intel Xeon).", "HSE06 levels in VASP, 4 runs (99 to 103 atoms): 245 to 309 s each on 16 vCPUs (AMD EPYC, Intel Xeon).", "r²SCAN optical spectrum in VASP, 4 runs (99 to 103 atoms): 691 to 1,161 s each on 16 vCPUs (AMD EPYC, Intel Xeon)."]}